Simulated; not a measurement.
{"formula": "Ca(H2SO4)2(HSO4)2", "space_group": "P-1", "property": "spin–orbit splittings at the band edges", "method": {"name": "r²SCAN with spin–orbit coupling", "program": "dft", "known_error": "In our tests on 11 semiconductors with no atom heavier than tellurium, r²SCAN's split-off energies were typically 5% under the measured ones (in Carrier and Wei, arXiv:cond-mat/0403409), while its gaps are usually too narrow, and its spin splittings have had only one test against measurement (Sakano et al., arXiv:1205.3005)."}, "notes": ["The bands, and so the gap, were made self-consistent with spin–orbit coupling, with no atom moved.", "The crystal has an inversion, which with time reversal keeps every level twofold, so no band's spins are split.", "Coordinates of k are in the reciprocal axes of the conventional cell.", "The remaining notes are on the crystal's structure and ground state.", "The gap in r²SCAN+rVV10 is typically 20 to 30% too narrow, by our tests."], "caution": "The crystal's structure or ground state is in some doubt; see the notes after the results.", "values": {"r²SCAN_gap_without_the_coupling_eV": 6.86, "r²SCAN_gap_with_the_coupling_eV": 6.86, "valence_top_at": "near k = (−0.04, 0.08, 0.42)", "conduction_bottom_at": "Γ", "valence_spin_splitting_meV": 0, "valence_spin_splitting_coefficient_α_eV_Å": 0, "conduction_spin_splitting_meV": 0, "conduction_spin_splitting_coefficient_α_eV_Å": 0}, "structure": {"cell": {"a": 5.262, "b": 7.854, "c": 8.13, "alpha": 88.18, "beta": 73.66, "gamma": 78.32}, "sites": [["Ca", "1a", 0, 0, 0], ["H", "2i", 0.2522, 0.0333, 0.4141], ["H", "2i", 0.2896, 0.4723, 0.6553], ["H", "2i", 0.3273, 0.5304, 0.1911], ["S", "2i", 0.0806, 0.3398, 0.26], ["S", "2i", 0.4697, 0.8205, 0.2481], ["O", "2i", 0.0325, 0.754, 0.8418], ["O", "2i", 0.1468, 0.5452, 0.6054], ["O", "2i", 0.2266, 0.464, 0.1349], ["O", "2i", 0.2594, 0.2406, 0.3489], ["O", "2i", 0.2732, 0.1276, 0.7744], ["O", "2i", 0.3482, 0.8738, 0.1101], ["O", "2i", 0.273, 0.9045, 0.4202], ["O", "2i", 0.4896, 0.6325, 0.2758]], "relaxed_in": "r²SCAN+rVV10", "starting_structure": "a calculated one from the Materials Project"}, "ground_state": {"method": "r²SCAN+rVV10", "program": "dft", "energy_above_hull_meV_per_atom": 4, "magnetic_order": "none"}, "notes_on_the_results": {"notes": ["Without the coupling, neither edge is a threefold level that lies clear of the other bands, so no split-off energy is given.", "The remaining notes are on the crystal's structure and ground state.", "Learned potentials relaxed some other structures of this formula and put them higher, and DFT didn't calculate them, so one may still be lower."]}, "run_times": {"this_property": ["r²SCAN single point (27 atoms, 32 k-points): 19 s on 4 vCPUs (AMD EPYC).", "r²SCAN single point (27 atoms, 144 k-points): 15 s on 16 vCPUs (AMD EPYC).", "r²SCAN single point with band energies, 2 runs (27 atoms, 32 k-points): 10 s (bands at 30 k-points) and 24 s (bands at 128 k-points) on 16 vCPUs (AMD EPYC).", "r²SCAN+SOC single point with band energies (27 atoms, 32 k-points, with a search for the band edges over many further k-points): 24 s on 16 vCPUs (AMD EPYC).", "Together these used 21 vCPU-minutes."]}}